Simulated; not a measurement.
{"formula": "Rh2S3", "space_group": "Pbcn", "property": "relaxed structure and ground state", "method": {"name": "PBE", "program": "VASP 6.6.1", "in_general": "The crystal is relaxed with density functional theory in VASP, a plane-wave PAW code, using PBE, a GGA functional, with spin. DFT starts from a learned potential's guess (PET-MAD or PET-OMat) where that lies near the starting structure, and from the starting structure too where the guess goes far. A few collinear magnetic orders are tried wherever a moment survives, and the relaxation keeps the starting symmetry unless such an order lowers it. All this is at 0 K, for perfectly ordered crystals, without zero-point energy, spin–orbit coupling, a Hubbard U or long-range dispersion forces. VASP gives the energies, forces and stresses, and our own optimiser moves the atoms and the cell, with the stress corrected for the finite cutoff."}, "values": {"volume_Å3_per_atom": 15.94, "density_g_per_cm3": 6.29, "formation_energy_eV_per_atom": -0.485, "band_gap_eV": 0.2, "least_direct_gap_eV": 0.2, "magnetic_order": "none"}, "structure": {"cell": {"a": 8.539, "b": 6.037, "c": 6.183}, "sites": [["Rh", "8d", 0.1069, 0.2486, 0.0322], ["S", "4c", 0, 0.5466, 0.25], ["S", "8d", 0.1512, 0.1095, 0.3932]], "relaxed_in": "PBE", "starting_structure": "a measured one from the Crystallography Open Database", "before_relaxation": {"space_group": "Pbcn", "cell": {"a": 8.462, "b": 5.985, "c": 6.138}, "sites": [["Rh", "8d", 0.1065, 0.2483, 0.0338], ["S", "4c", 0, 0.5475, 0.25], ["S", "8d", 0.1518, 0.1094, 0.393]]}}, "measured": ["Measured at an unlisted temperature: a = 8.462 Å, b = 5.985 Å and c = 6.138 Å (Parthé et al., Acta Crystallographica, 1967; COD 9007492). The relaxed volume is 2.5% larger. In the measured cell, the relaxed fractional coordinates put every atom within 0.02 Å of its measured place."], "notes_on_the_results": {"notes": ["Relaxed Rh₂S₃: space group Pbcn, 20 atoms in the primitive cell, 15.94 Å³ per atom, 6.29 g/cm³", "Neighbours: Rh has 6 S at 2.33 to 2.43 Å [RhS₆ octahedron, angles 79 to 109°]. S1 has 4 Rh (2 at 2.33 and 2 at 2.43 Å). S2 has 4 Rh (1 at 2.36, 2 at 2.40 and 1 at 2.41 Å). The shortest Rh–Rh distance is 3.25 Å.", "Formation energy: −0.485 eV per atom, from fcc Rh (space group Fm-3m) and orthorhombic S₈ (space group Fddd).", "Magnetism: no moments survive from a start with parallel spins.", "Band gap (PBE): 0.20 eV, direct, at Γ. The conduction bands are as low at a point near k = (0, 0.14, 0), to within 0.01 eV. Here k is in the reciprocal axes of the conventional cell."]}, "run_times": {"this_calculation": ["VASP, PBE single point, 3 runs (20 atoms): from 56 s (3×3×3 k-mesh, spin-polarised, light settings) to 96 s (64 k-points) on 32 vCPUs, summing to 3.9 min.", "The learned potential PET-OMat, finite-difference Hessian to precondition DFT's relaxation (20 atoms): 10 s on 4 vCPUs (Intel Xeon).", "VASP, PBE relaxation (20 atoms, 36 k-points, 4 steps): 2.1 min on 32 vCPUs (AMD EPYC).", "VASP, PBE single point with band energies (20 atoms, 72 k-points, bands at 113 k-points): 3.3 min on 32 vCPUs (Intel Xeon).", "Together these used 4.9 vCPU-hours."]}}